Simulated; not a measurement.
{"material": "amorphous Ge₂₅As₁₄Se₅₅Te₆", "nominal_atomic_percent": {"As": 14.0, "Ge": 25.0, "Se": 55.0, "Te": 6.0}, "how_its_cells_were_made": "A learned potential (a NEP) cooled 6 melts of about 100 atoms (starting temperature 1200 K) at 0.7 K/ps, under 0.3 GPa, and another, PET-MAD, annealed them. VASP, in r²SCAN+rVV10 without spin, then relaxed each glass's atoms and volume at 0 K. The melts were cooled under a load, which was chosen to bring six trial glasses near their measured densities. So fast a quench leaves more disorder than a real glass has, and the composition may really crystallise or unmix.", "cell": "Number 5 of 6. One cell's values scatter about the glass's.", "atoms_in_the_cell": {"As": 14, "Ge": 25, "Se": 55, "Te": 6}, "structure": {"method": "A learned potential's quench, last relaxed in r²SCAN+rVV10 by our DFT code.", "cubic_cell_side_angstrom": 14.395, "positions_angstrom": {"As": [[4.18, 2.09, 5.77], [11.3, 2.87, 6.08], [8.41, 0.57, 12.05], [9.34, 7.88, 1.41], [9.63, 0.44, 8.78], [3.37, 11.0, 4.9], [3.18, 3.99, 9.71], [9.6, 6.38, 8.8], [5.73, 14.16, 0.99], [3.43, 7.44, 10.1], [1.75, 5.75, 10.92], [3.77, 13.85, 11.6], [8.75, 9.36, 7.27], [3.52, 7.96, 1.96]], "Ge": [[8.25, 10.88, 11.31], [7.61, 6.71, 2.78], [0.43, 4.56, 6.19], [0.09, 1.1, 5.27], [9.1, 12.98, 7.22], [6.68, 7.75, 5.19], [12.48, 13.08, 7.14], [3.88, 10.99, 14.28], [12.19, 10.64, 13.65], [13.6, 9.83, 8.69], [0.78, 11.02, 11.58], [8.31, 4.66, 5.7], [5.71, 3.77, 3.23], [9.67, 7.59, 12.16], [12.91, 6.45, 7.72], [10.97, 6.21, 0.81], [4.27, 1.65, 12.63], [9.33, 13.85, 14.08], [11.32, 2.54, 13.67], [1.62, 9.54, 1.81], [4.33, 0.58, 8.6], [1.86, 3.35, 2.89], [6.43, 11.72, 5.41], [13.06, 9.02, 2.16], [1.01, 3.52, 13.8]], "Se": [[13.8, 12.44, 12.82], [10.14, 9.37, 10.7], [2.32, 11.82, 1.47], [2.23, 1.45, 13.88], [5.06, 12.03, 3.53], [12.23, 8.63, 7.16], [5.64, 12.49, 13.55], [0.88, 6.22, 7.81], [12.48, 1.84, 4.23], [9.31, 6.58, 4.78], [10.79, 3.85, 1.19], [5.51, 2.47, 7.78], [8.52, 5.94, 10.87], [7.48, 4.44, 1.87], [11.91, 0.81, 8.1], [3.63, 14.25, 6.46], [4.32, 5.77, 8.55], [6.16, 1.74, 14.1], [9.98, 13.54, 10.75], [5.2, 9.29, 0.94], [12.38, 11.82, 9.13], [9.33, 2.74, 4.69], [0.14, 13.22, 5.95], [14.36, 3.65, 1.54], [12.42, 6.79, 2.61], [11.47, 0.36, 0.23], [3.82, 4.1, 1.79], [8.04, 8.08, 13.82], [2.68, 9.85, 12.58], [6.08, 9.63, 11.41], [7.37, 13.82, 5.86], [5.8, 1.54, 3.98], [7.91, 11.3, 8.43], [7.0, 7.91, 7.83], [12.57, 5.25, 5.61], [0.59, 2.43, 7.19], [13.99, 9.0, 10.88], [0.39, 9.28, 3.81], [1.84, 1.07, 3.65], [0.04, 8.82, 0.19], [8.79, 4.24, 7.97], [1.98, 5.06, 4.53], [2.44, 0.88, 10.01], [4.76, 10.95, 6.9], [9.53, 2.66, 12.08], [1.38, 10.12, 7.82], [5.57, 13.55, 10.01], [8.01, 14.01, 1.71], [11.82, 5.52, 9.54], [11.73, 6.78, 13.03], [8.1, 10.08, 4.88], [5.89, 4.94, 5.37], [4.96, 3.47, 11.28], [10.8, 12.32, 5.68], [9.63, 11.57, 13.55]], "Te": [[5.22, 7.24, 11.96], [13.37, 3.19, 12.18], [11.81, 11.2, 1.94], [1.72, 12.15, 9.34], [2.54, 5.63, 13.38], [3.79, 8.4, 4.56]]}}, "density": {"method": "The volume that VASP's r²SCAN+rVV10 gave after the learned potential's quench.", "known_error": "It was about 4% under the measured density in 32 chalcogenide glasses and films.", "g_per_cm3": 4.44}, "thermal_conductivity": {"method": "Calculated by the harmonic theory of Allen and Feldman, in r²SCAN+rVV10 without spin, by our plane-wave PAW DFT code. That relaxed the cell's atoms again at its volume, to 0.003 eV/Å, and found its force constants by perturbation theory, at 300 eV and Γ. They were interpolated to 4×4×4 wavevectors, with the long-ranged forces of the Born charges. A mode's diffusivity sums its couplings to the others by the heat flux, and we gave that sum's delta function a Gaussian's standard deviation of 0.4 meV, which is four spacings of the lower half of the modes. The modes have Bose–Einstein statistics, and the structure is frozen at every temperature. Anharmonicity, the long free paths of sound waves, any electrons' heat and a film's interfaces are left out.", "known_error": "It usually reads low, and it failed its check on changes. For about 35 chalcogenide glasses and films at room temperature, it gave a median of about 0.75 of the measured value, and 0.6 to 1.15 for eight in ten. Most bulk selenides read about 0.7, as did Ge₂Sb₂Te₅, the best-measured film, while one laboratory's films and two Te-rich glasses mostly read high. It followed the changes among bulk Ge–Ga–Se glasses, but among like tellurides it did worse than assuming none. Other temperatures are unchecked, and many such glasses soften or crystallise below 600 K.", "at_300_k_w_per_m_k": 0.155, "along_x_y_and_z_at_300_k_w_per_m_k": [0.17, 0.153, 0.143], "by_temperature_w_per_m_k": {"100 K": 0.138, "150 K": 0.148, "200 K": 0.152, "250 K": 0.154, "300 K": 0.155, "400 K": 0.157, "500 K": 0.157, "600 K": 0.157}}, "dielectric_response": {"method": "Perturbation theory in r²SCAN+rVV10 by our DFT code, on one shifted k-point, with the ions' part from the harmonic modes at Γ. One soft mode can dominate that part in a cell.", "known_error": "These weren't checked against measurements, and defect levels in a quenched cell's gap can inflate them. In 99 chalcogenide cells the electronic constant was a median 6% above that of a method in VASP, and the static one 9%. In this cell, the program warned that the k-points may be too few for this response.", "electronic_dielectric_constant": 8.16, "static_dielectric_constant": 12.8, "mean_born_charges_e": {"As": 1.3, "Ge": 2.45, "Se": -1.39, "Te": -0.52}}, "run_times": ["r²SCAN+rVV10 relaxation, perturbation theory with a field and Allen–Feldman sums in our DFT code (100 atoms): 1,159 s on 16 vCPUs (AMD EPYC)."]}